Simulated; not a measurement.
{"material": "amorphous Ge₉Te₅₃S₃₈", "family": "selector and phase-change alloys", "design": {"base": "Te", "second": "S", "second_percent": 38, "third": "Ge", "third_percent": 9, "fourth": null, "fourth_percent": 0}, "nominal_atomic_percent": {"Ge": 9.0, "S": 38.0, "Te": 53.0}, "method": "One cell of this glass, which learned potentials quenched from the melt and DFT then relaxed. One cell's values scatter about the glass's. The melts were cooled under a load, which was chosen to bring six trial glasses near their measured densities. So fast a quench leaves more disorder than a real glass has, and the composition may really crystallise or unmix. VASP then calculated the cells in r²SCAN+rVV10 at one k-point, without spin. A cell counts as relaxed if no force is over 0.15 eV/Å. A learned potential proposes how the ions follow a strain or a field, and directions in which it slides are pinned. That can leave one cell's modulus a fifth too high. The moduli are Voigt's averages, an upper bound. Neighbours are counted within 0.4 Å of the sum of their covalent radii but not across four-membered rings, and their means are over the atoms. The mean bond length averages each kind of bond's median. The formation energy is from the elements' crystals and molecules, whose runs had their own cutoff and k-meshes, with no correction. The electrons' responses are plain r²SCAN's. The spectrum is of independent electrons on a finer mesh, with the empty bands raised by HSE06's shift. Tauc's line is fitted where α is 100,000 to 400,000 per cm. The index is at 1550 nm, from that spectrum alone. The index leaves out the defects' absorption, below the Tauc gap or under 0.25 eV in r²SCAN. A nearly gapless cell's index can be a fifth from the others'.", "check_against_measurements": {"summary": "Against measurements on chalcogenide films and glasses, this method's mean error, and its root-mean-square error in a change, were: density 3% low and 4% (32 cases, and 1 with no value); Young's modulus 14% low and 20% (32 cases); index 7% high and 11% (18 cases); dielectric constant κ 4% high and 24% (8 cases, and 2 with no value); Tauc gap 22% low and 29% (27 cases). Over amorphous materials of all sorts, they were 1% high and 2% for 50 bond lengths, and 1% high and 13% for 53 coordination numbers. Between like materials the Tauc gap did no better than predicting no change. There were too few cases to judge dielectric constant κ. No formation energy or thermal conductivity was compared.", "properties": {"density": {"bar": "met", "least_change_taken_as_resolved": "10%"}, "Young's modulus": {"bar": "missed, with an error in a change of 20%, against a bar of 13% and 44% for predicting no change", "least_change_taken_as_resolved": "22%"}, "refractive index": {"bar": "missed, with an error in a change of 11%, against a bar of 3.5% and 22% for predicting no change", "least_change_taken_as_resolved": "13%"}, "mean bond length": {"bar": "missed, with an error in a change of 2.7% among films, against a bar of 2% and 22% for predicting no change", "least_change_taken_as_resolved": "4%"}, "mean coordination number": {"bar": "missed, with an error in a change of 13% (15% among films), against a bar of 10% and 69% for predicting no change", "least_change_taken_as_resolved": "17%"}}, "failed": {"Tauc gap, between like materials": "an error in a change of 29%, against a bar of 9% and 24% for predicting no change"}}, "atoms_in_the_cell": {"Ge": 9, "S": 38, "Te": 53}, "density_g_per_cm3": 4.473, "youngs_modulus_gpa": 15.917, "mean_coordination": 2.32, "mean_bond_length_angstrom": 2.523, "formation_energy_ev_per_atom": 0.023, "bulk_modulus_gpa": 14.071, "shear_modulus_gpa": 6.068, "failures": [], "structure_from_the_learned_potential": {"cubic_cell_side_angstrom": 14.722, "positions_angstrom": {"Ge": [[1.114, 2.851, 10.27], [13.087, 9.173, 0.884], [13.167, 9.618, 10.248], [4.324, 3.829, 9.086], [3.934, 8.516, 2.49], [0.477, 8.057, 7.806], [3.127, 9.236, 5.801], [0.043, 9.394, 13.185], [1.448, 5.27, 7.849]], "S": [[8.073, 7.036, 0.4], [11.136, 10.434, 10.391], [4.245, 10.077, 0.938], [1.893, 9.978, 12.186], [5.825, 7.971, 3.531], [2.172, 8.778, 3.834], [7.596, 8.701, 14.038], [0.076, 3.634, 8.432], [3.332, 4.346, 7.093], [11.748, 7.392, 0.583], [0.8, 14.668, 0.035], [13.663, 8.058, 11.748], [13.111, 8.614, 8.226], [10.876, 5.716, 10.375], [2.445, 0.832, 6.532], [0.35, 8.26, 0.351], [0.899, 4.079, 12.06], [4.51, 10.976, 5.593], [4.254, 5.651, 10.351], [4.228, 14.658, 13.499], [4.51, 3.083, 12.647], [12.401, 2.357, 5.821], [13.748, 3.037, 0.531], [14.112, 0.267, 8.814], [0.719, 1.484, 5.68], [3.166, 2.073, 9.876], [10.085, 2.901, 13.139], [13.044, 10.084, 2.893], [3.105, 12.35, 5.042], [11.047, 4.204, 2.888], [1.483, 9.935, 7.13], [12.414, 13.325, 5.689], [3.143, 6.783, 1.237], [1.58, 6.921, 9.36], [13.165, 10.76, 14.011], [14.696, 0.928, 10.715], [0.486, 6.472, 6.21], [4.317, 7.672, 6.83]], "Te": [[9.484, 0.612, 3.461], [11.06, 12.96, 3.905], [7.393, 8.939, 7.962], [6.65, 2.934, 8.507], [14.52, 5.033, 1.512], [1.769, 12.639, 0.865], [9.592, 6.35, 12.22], [5.736, 4.487, 14.107], [6.288, 10.254, 10.747], [12.613, 13.139, 9.388], [7.566, 13.008, 5.968], [7.707, 3.226, 2.616], [5.751, 11.813, 13.072], [6.627, 13.707, 8.495], [11.313, 13.766, 12.421], [12.138, 2.26, 11.943], [0.839, 1.205, 3.264], [6.623, 6.103, 11.053], [9.81, 7.6, 2.051], [3.042, 12.534, 12.807], [12.558, 4.49, 4.719], [2.587, 1.696, 13.697], [4.988, 12.186, 1.952], [10.769, 6.003, 6.358], [8.997, 11.634, 0.106], [3.889, 4.14, 2.008], [12.025, 8.33, 4.42], [9.644, 9.631, 4.896], [8.395, 2.751, 11.347], [7.209, 0.344, 11.95], [4.871, 6.234, 4.947], [0.184, 13.121, 3.366], [7.494, 6.03, 8.286], [9.912, 14.29, 0.147], [0.055, 11.653, 10.458], [9.943, 9.953, 7.673], [4.307, 6.897, 13.811], [1.534, 4.283, 3.556], [9.735, 0.612, 8.159], [13.114, 4.865, 11.585], [6.684, 2.582, 5.281], [4.684, 11.827, 9.149], [7.627, 11.488, 2.49], [1.999, 13.246, 7.075], [9.907, 2.176, 5.941], [12.718, 13.656, 1.589], [4.012, 1.293, 2.33], [11.915, 1.991, 2.037], [5.693, 0.008, 4.77], [6.51, 1.327, 1.008], [9.412, 9.193, 12.33], [8.176, 5.765, 5.304], [9.057, 13.356, 10.761]]}}, "structure_relaxed_by_dft": {"cubic_cell_side_angstrom": 14.744, "positions_angstrom": {"Ge": [[1.076, 2.733, 10.281], [13.167, 9.395, 1.21], [13.369, 9.583, 10.55], [4.351, 3.774, 8.993], [3.849, 8.628, 2.545], [0.286, 8.018, 7.825], [2.921, 9.279, 5.844], [0.086, 9.371, 13.482], [1.293, 5.197, 7.885]], "S": [[8.673, 6.508, 0.508], [11.424, 10.589, 10.705], [4.143, 10.322, 1.136], [1.903, 9.977, 12.405], [5.718, 8.078, 3.653], [2.037, 8.764, 3.864], [8.079, 7.681, 13.678], [14.708, 3.501, 8.489], [3.199, 4.315, 7.081], [11.954, 7.51, 1.095], [0.614, 14.252, 14.195], [13.801, 7.979, 12.045], [13.034, 8.677, 8.489], [12.507, 5.563, 10.265], [2.44, 0.897, 6.544], [0.386, 8.393, 0.734], [0.877, 4.324, 11.885], [4.301, 11.029, 5.651], [4.163, 5.641, 10.292], [4.04, 0.251, 13.297], [4.27, 3.358, 12.735], [12.516, 2.71, 5.389], [14.021, 2.788, 0.346], [14.053, 0.215, 8.954], [0.754, 1.706, 5.745], [3.178, 2.088, 9.938], [10.186, 2.495, 13.313], [13.069, 10.411, 3.18], [2.861, 12.35, 5.032], [11.039, 4.32, 2.425], [1.169, 9.928, 7.068], [12.562, 13.801, 5.538], [3.235, 6.96, 1.173], [1.437, 6.887, 9.357], [13.237, 10.82, 14.213], [0.147, 0.731, 10.811], [0.213, 6.361, 6.286], [4.076, 7.702, 6.91]], "Te": [[9.473, 0.727, 3.261], [11.047, 13.179, 3.978], [7.001, 8.992, 7.88], [6.713, 2.9, 8.492], [14.689, 4.972, 0.995], [1.794, 12.734, 0.929], [10.196, 6.045, 10.536], [5.772, 4.757, 13.678], [6.067, 10.255, 11.074], [12.713, 12.893, 9.546], [7.687, 13.07, 6.115], [7.602, 3.271, 2.508], [5.869, 11.927, 13.296], [6.486, 13.724, 8.546], [11.336, 13.458, 12.229], [12.111, 1.493, 12.202], [0.787, 1.45, 3.321], [6.241, 6.314, 11.196], [9.845, 7.774, 2.252], [3.166, 12.715, 12.961], [12.457, 4.783, 4.293], [1.985, 1.503, 13.823], [5.364, 12.182, 2.162], [10.695, 6.135, 6.209], [9.05, 11.29, 14.596], [4.015, 4.101, 2.238], [12.006, 8.614, 4.658], [9.768, 10.115, 5.378], [8.485, 2.723, 11.566], [7.296, 0.24, 12.026], [4.685, 6.324, 4.98], [0.132, 13.46, 3.297], [7.339, 6.195, 7.981], [9.807, 13.945, 0.102], [0.311, 11.551, 10.83], [9.582, 9.94, 8.139], [4.449, 7.291, 13.828], [1.503, 4.675, 3.249], [9.941, 1.295, 8.082], [13.263, 4.434, 12.339], [6.695, 2.584, 5.249], [4.625, 11.82, 9.36], [7.811, 10.966, 2.317], [1.829, 13.363, 7.023], [9.913, 2.424, 5.723], [12.582, 13.704, 1.456], [3.919, 1.298, 2.424], [11.876, 1.957, 1.82], [5.819, 14.709, 4.762], [6.346, 1.355, 0.953], [9.87, 8.342, 12.104], [8.035, 5.988, 5.275], [8.892, 13.353, 10.51]]}}, "run_times": ["melt and quench on a learned NEP in LAMMPS, and an anneal on PET-MAD-S 1.6, 6 runs (100 atoms): 1,146 to 1,179 s each on 4 vCPUs (AMD EPYC).", "r²SCAN+rVV10 relaxation in VASP, 6 runs (100 atoms): 976 to 2,310 s each on 16 vCPUs (AMD EPYC, Intel Xeon).", "a step, with no result, 3 runs: 107 to 161 s each on 16 vCPUs (AMD EPYC, Intel Xeon).", "r²SCAN+rVV10 elastic constants in VASP, 5 runs (100 atoms): 1,197 to 1,926 s each on 16 vCPUs (AMD EPYC, Intel Xeon).", "HSE06 levels in VASP, 3 runs (100 atoms): 233 to 400 s each on 16 vCPUs (AMD EPYC, Intel Xeon).", "r²SCAN optical spectrum in VASP, 3 runs (100 atoms): 458 to 1,597 s each on 16 vCPUs (AMD EPYC, Intel Xeon)."]}